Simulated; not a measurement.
{"formula": "LaWN3", "space_group": "R3c", "property": "band gap", "method": {"name": "HSE06, without phonons or spin–orbit coupling, but for the values that name the coupling", "program": "dft", "known_error": "In our tests on 150 semiconductors to which it gave 1 to 4 eV, HSE06 missed the measured gap by 0.3 eV on average, and was up to about 1 eV too narrow in ionic ones."}, "notes": ["HSE06's band edges were sought on its k-mesh, at points where the ground state's bands lie at or near their edges, and where its own levels pointed to a narrower gap. So a place that symmetry doesn't fix is usually taken from those bands, and is only rough.", "The change that spin–orbit coupling makes to the gap is from HSE06 made self-consistent with it.", "In our tests on 16 gaps under 4 eV, HSE06 with the coupling was 0.2 eV narrower than measured on average, and it can be 1 eV narrower in an ionic crystal.", "Coordinates of k are in the reciprocal axes of the conventional cell."], "values": {"band_gap_eV": 2.03, "gap_type": "indirect", "valence_top_at": "zone-boundary point k = (0, 0.5, 1)", "conduction_bottom_at": "near k = (0, 0.15, 0.17)", "least_direct_gap_eV": 2.26, "least_direct_gap_at": "near k = (0, 0.13, 0.16)", "band_gap_with_spin_orbit_eV": 1.94, "least_direct_gap_with_spin_orbit_eV": 2.18}, "measured": ["Measured: band gap 1.2 eV (powder).", "Measured: smallest direct gap 2.2 eV (powder)."], "structure": {"cell": {"a": 5.681, "c": 13.925}, "sites": [["La", "6a", 0, 0, 0], ["W", "6a", 0, 0, 0.2479], ["N", "18b", 0.0006, 0.4511, 0.0186]], "relaxed_in": "r²SCAN", "starting_structure": "a calculated one from the Materials Project"}, "ground_state": {"method": "r²SCAN", "program": "dft", "energy_above_hull_meV_per_atom": 0, "band_gap_eV": 1.47, "band_gap_with_spin_orbit_eV": 1.38, "magnetic_order": "none"}, "run_times": {"this_property": ["HSE06 single point with band energies, 2 runs (10 atoms): 10 s (3×3×3 k-mesh, bands at 3 k-points) and 29 s (5×5×5 k-mesh, bands at 5 k-points) on 16 vCPUs (AMD EPYC).", "HSE06+SOC single point with band energies (10 atoms, 3×3×3 k-mesh, bands at 3 k-points): 65 s on 16 vCPUs (AMD EPYC).", "Together these used 28 vCPU-minutes."]}}